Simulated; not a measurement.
{"series": "Core levels after adsorption of tBuOH on hydroxylated crystalline oxides", "what_changes": "the oxide", "about": "These values are gathered from the members' own records, and the series may have further members that aren't given here. A pair of members is compared in the methods that have both. The methods disagree on it if two put it in opposite orders, each by more than any stated margin, and it's otherwise too close to tell if one is within that margin. Signs are counted likewise. A percentage is null where the mean size is within the margin. Agreement between methods doesn't show that they're right.", "quantities": [{"quantity": "O 1s binding energy from the clean face's vacuum level, in eV", "methods_and_checks": ["Plane-wave PAW DFT in VASP 6.6.1, as the difference of total energies with and without a core hole, corrected on a surface for the hole's periodic images. Each functional takes the same structure, which r²SCAN+rVV10 in our DFT code relaxed, mostly from a learned potential's proposal. Each element's binding energies are tied to one measured line, so the functionals' agreement on their size shows little, and it's their changes between members that test them. The runs have a frozen core, and on our test molecules r²SCAN's 2p shifts of Al, Si, P and S were on average 6 to 7% larger than all-electron PySCF's, by up to 0.6 eV, and some metals' were off by as large a share or more. A small shift whose initial- and final-state parts nearly cancel can be off by a larger one. A member with unlike atoms of an element gives the sort that its note names. Unless the quantity names an element, that atom can be of another element from one member to the next, as the one that binds comes first. Outside metals each face has its own zero, its vacuum level, so a change of binding energy between faces includes that of their potentials, and spectra wouldn't show it as it stands. Members can differ in their site and coverage, and their own records have the known errors."], "members": [{"member": "α-cristobalite SiO₂(101) with 4.9 single silanols per nm²", "note": "1s of O in tBuOH (which has no bond to the surface), bonded to H and C; its sort is unchecked against measurements", "r²SCAN": 538.44, "HSE06": 538.44, "PBEsol": 538.5}, {"member": "hydroxylated monoclinic HfO₂(-111), with 2.3 terminal OH and 2.3 bridging OH per nm²", "note": "1s of O in tBuOH, bonded to H and C, and to Hf of the surface; its sort is unchecked against measurements", "r²SCAN": 537.47, "HSE06": 537.48, "PBEsol": 537.48}], "agreement": {"margin": 0.1, "all methods": {"on_each_member's_sign": {"agree": 2, "disagree": 0}, "on_each_pair's_order": {"agree": 1, "disagree": 0}}, "HSE06 against r²SCAN": {"on_each_member's_sign": {"agree": 2, "disagree": 0}, "on_each_pair's_order": {"agree": 1, "disagree": 0}, "mean_difference": 0.005, "mean_absolute_difference_as_percent_of_the_mean_size": 0.0, "mean_absolute_difference_in_changes_between_members_as_percent_of_their_mean_size": 1.0}, "PBEsol against r²SCAN": {"on_each_member's_sign": {"agree": 2, "disagree": 0}, "on_each_pair's_order": {"agree": 1, "disagree": 0}, "mean_difference": 0.035, "mean_absolute_difference_as_percent_of_the_mean_size": 0.0, "mean_absolute_difference_in_changes_between_members_as_percent_of_their_mean_size": 5.2}}}, {"quantity": "shift from free tBuOH's O bonded to H and C, in eV", "methods_and_checks": ["Plane-wave PAW DFT in VASP 6.6.1, as the difference of total energies with and without a core hole, corrected on a surface for the hole's periodic images. Each functional takes the same structure, which r²SCAN+rVV10 in our DFT code relaxed, mostly from a learned potential's proposal. Each element's binding energies are tied to one measured line, so the functionals' agreement on their size shows little, and it's their changes between members that test them. The runs have a frozen core, and on our test molecules r²SCAN's 2p shifts of Al, Si, P and S were on average 6 to 7% larger than all-electron PySCF's, by up to 0.6 eV, and some metals' were off by as large a share or more. A small shift whose initial- and final-state parts nearly cancel can be off by a larger one. A member with unlike atoms of an element gives the sort that its note names. Unless the quantity names an element, that atom can be of another element from one member to the next, as the one that binds comes first. Outside metals each face has its own zero, its vacuum level, so a change of binding energy between faces includes that of their potentials, and spectra wouldn't show it as it stands. Members can differ in their site and coverage, and their own records have the known errors."], "members": [{"member": "α-cristobalite SiO₂(101) with 4.9 single silanols per nm²", "note": "1s of O in tBuOH (which has no bond to the surface), bonded to H and C; counted from free tBuOH's O bonded to H and C; its sort is unchecked against measurements", "r²SCAN": 0.16, "HSE06": 0.17, "PBEsol": 0.16}, {"member": "hydroxylated monoclinic HfO₂(-111), with 2.3 terminal OH and 2.3 bridging OH per nm²", "note": "1s of O in tBuOH, bonded to H and C, and to Hf of the surface; counted from free tBuOH's O bonded to H and C; its sort is unchecked against measurements", "r²SCAN": -0.81, "HSE06": -0.79, "PBEsol": -0.86}], "agreement": {"margin": 0.1, "all methods": {"on_each_member's_sign": {"agree": 2, "disagree": 0}, "on_each_pair's_order": {"agree": 1, "disagree": 0}}, "HSE06 against r²SCAN": {"on_each_member's_sign": {"agree": 2, "disagree": 0}, "on_each_pair's_order": {"agree": 1, "disagree": 0}, "mean_difference": 0.015, "mean_absolute_difference_as_percent_of_the_mean_size": 3.1, "mean_absolute_difference_in_changes_between_members_as_percent_of_their_mean_size": 1.0}, "PBEsol against r²SCAN": {"on_each_member's_sign": {"agree": 2, "disagree": 0}, "on_each_pair's_order": {"agree": 1, "disagree": 0}, "mean_difference": -0.025, "mean_absolute_difference_as_percent_of_the_mean_size": 5.2, "mean_absolute_difference_in_changes_between_members_as_percent_of_their_mean_size": 5.2}}}, {"quantity": "C 1s binding energy from the clean face's vacuum level, in eV", "methods_and_checks": ["Plane-wave PAW DFT in VASP 6.6.1, as the difference of total energies with and without a core hole, corrected on a surface for the hole's periodic images. Each functional takes the same structure, which r²SCAN+rVV10 in our DFT code relaxed, mostly from a learned potential's proposal. Each element's binding energies are tied to one measured line, so the functionals' agreement on their size shows little, and it's their changes between members that test them. The runs have a frozen core, and on our test molecules r²SCAN's 2p shifts of Al, Si, P and S were on average 6 to 7% larger than all-electron PySCF's, by up to 0.6 eV, and some metals' were off by as large a share or more. A small shift whose initial- and final-state parts nearly cancel can be off by a larger one. A member with unlike atoms of an element gives the sort that its note names. Unless the quantity names an element, that atom can be of another element from one member to the next, as the one that binds comes first. Outside metals each face has its own zero, its vacuum level, so a change of binding energy between faces includes that of their potentials, and spectra wouldn't show it as it stands. Members can differ in their site and coverage, and their own records have the known errors."], "members": [{"member": "α-cristobalite SiO₂(101) with 4.9 single silanols per nm²", "note": "1s of C in tBuOH (which has no bond to the surface), bonded to O and 3 C; its sort is unchecked against measurements", "r²SCAN": 292.47, "HSE06": 292.56, "PBEsol": 292.54}, {"member": "hydroxylated monoclinic HfO₂(-111), with 2.3 terminal OH and 2.3 bridging OH per nm²", "note": "1s of C in tBuOH, bonded to O and 3 C; its sort is unchecked against measurements", "r²SCAN": 291.91, "HSE06": 292.01, "PBEsol": 291.94}], "agreement": {"margin": 0.1, "all methods": {"on_each_member's_sign": {"agree": 2, "disagree": 0}, "on_each_pair's_order": {"agree": 1, "disagree": 0}}, "HSE06 against r²SCAN": {"on_each_member's_sign": {"agree": 2, "disagree": 0}, "on_each_pair's_order": {"agree": 1, "disagree": 0}, "mean_difference": 0.095, "mean_absolute_difference_as_percent_of_the_mean_size": 0.0, "mean_absolute_difference_in_changes_between_members_as_percent_of_their_mean_size": 1.8}, "PBEsol against r²SCAN": {"on_each_member's_sign": {"agree": 2, "disagree": 0}, "on_each_pair's_order": {"agree": 1, "disagree": 0}, "mean_difference": 0.05, "mean_absolute_difference_as_percent_of_the_mean_size": 0.0, "mean_absolute_difference_in_changes_between_members_as_percent_of_their_mean_size": 7.1}}}, {"quantity": "shift from free tBuOH's C bonded to O and 3 C, in eV", "methods_and_checks": ["Plane-wave PAW DFT in VASP 6.6.1, as the difference of total energies with and without a core hole, corrected on a surface for the hole's periodic images. Each functional takes the same structure, which r²SCAN+rVV10 in our DFT code relaxed, mostly from a learned potential's proposal. Each element's binding energies are tied to one measured line, so the functionals' agreement on their size shows little, and it's their changes between members that test them. The runs have a frozen core, and on our test molecules r²SCAN's 2p shifts of Al, Si, P and S were on average 6 to 7% larger than all-electron PySCF's, by up to 0.6 eV, and some metals' were off by as large a share or more. A small shift whose initial- and final-state parts nearly cancel can be off by a larger one. A member with unlike atoms of an element gives the sort that its note names. Unless the quantity names an element, that atom can be of another element from one member to the next, as the one that binds comes first. Outside metals each face has its own zero, its vacuum level, so a change of binding energy between faces includes that of their potentials, and spectra wouldn't show it as it stands. Members can differ in their site and coverage, and their own records have the known errors."], "members": [{"member": "α-cristobalite SiO₂(101) with 4.9 single silanols per nm²", "note": "1s of C in tBuOH (which has no bond to the surface), bonded to O and 3 C; counted from free tBuOH's C bonded to O and 3 C; its sort is unchecked against measurements", "r²SCAN": 0.27, "HSE06": 0.28, "PBEsol": 0.23}, {"member": "hydroxylated monoclinic HfO₂(-111), with 2.3 terminal OH and 2.3 bridging OH per nm²", "note": "1s of C in tBuOH, bonded to O and 3 C; counted from free tBuOH's C bonded to O and 3 C; its sort is unchecked against measurements", "r²SCAN": -0.29, "HSE06": -0.27, "PBEsol": -0.37}], "agreement": {"margin": 0.1, "all methods": {"on_each_member's_sign": {"agree": 2, "disagree": 0}, "on_each_pair's_order": {"agree": 1, "disagree": 0}}, "HSE06 against r²SCAN": {"on_each_member's_sign": {"agree": 2, "disagree": 0}, "on_each_pair's_order": {"agree": 1, "disagree": 0}, "mean_difference": 0.015, "mean_absolute_difference_as_percent_of_the_mean_size": 5.4, "mean_absolute_difference_in_changes_between_members_as_percent_of_their_mean_size": 1.8}, "PBEsol against r²SCAN": {"on_each_member's_sign": {"agree": 2, "disagree": 0}, "on_each_pair's_order": {"agree": 1, "disagree": 0}, "mean_difference": -0.06, "mean_absolute_difference_as_percent_of_the_mean_size": 21.4, "mean_absolute_difference_in_changes_between_members_as_percent_of_their_mean_size": 7.1}}}, {"quantity": "shift from free tBuOH's C bonded to 3 H and C, in eV", "methods_and_checks": ["Plane-wave PAW DFT in VASP 6.6.1, as the difference of total energies with and without a core hole, corrected on a surface for the hole's periodic images. Each functional takes the same structure, which r²SCAN+rVV10 in our DFT code relaxed, mostly from a learned potential's proposal. Each element's binding energies are tied to one measured line, so the functionals' agreement on their size shows little, and it's their changes between members that test them. The runs have a frozen core, and on our test molecules r²SCAN's 2p shifts of Al, Si, P and S were on average 6 to 7% larger than all-electron PySCF's, by up to 0.6 eV, and some metals' were off by as large a share or more. A small shift whose initial- and final-state parts nearly cancel can be off by a larger one. A member with unlike atoms of an element gives the sort that its note names. Unless the quantity names an element, that atom can be of another element from one member to the next, as the one that binds comes first. Outside metals each face has its own zero, its vacuum level, so a change of binding energy between faces includes that of their potentials, and spectra wouldn't show it as it stands. Members can differ in their site and coverage, and their own records have the known errors."], "members": [{"member": "α-cristobalite SiO₂(101) with 4.9 single silanols per nm²", "note": "1s of C in tBuOH (which has no bond to the surface), bonded to 3 H and C; counted from free tBuOH's C bonded to 3 H and C; its sort is unchecked against measurements", "r²SCAN": 0.14, "HSE06": 0.14, "PBEsol": 0.11}, {"member": "hydroxylated monoclinic HfO₂(-111), with 2.3 terminal OH and 2.3 bridging OH per nm²", "note": "1s of C in tBuOH, bonded to 3 H and C; counted from free tBuOH's C bonded to 3 H and C; its sort is unchecked against measurements", "r²SCAN": -0.5, "HSE06": -0.49, "PBEsol": -0.58}], "agreement": {"margin": 0.1, "all methods": {"on_each_member's_sign": {"agree": 2, "disagree": 0}, "on_each_pair's_order": {"agree": 1, "disagree": 0}}, "HSE06 against r²SCAN": {"on_each_member's_sign": {"agree": 2, "disagree": 0}, "on_each_pair's_order": {"agree": 1, "disagree": 0}, "mean_difference": 0.005, "mean_absolute_difference_as_percent_of_the_mean_size": 1.6, "mean_absolute_difference_in_changes_between_members_as_percent_of_their_mean_size": 1.6}, "PBEsol against r²SCAN": {"on_each_member's_sign": {"agree": 2, "disagree": 0}, "on_each_pair's_order": {"agree": 1, "disagree": 0}, "mean_difference": -0.055, "mean_absolute_difference_as_percent_of_the_mean_size": 17.2, "mean_absolute_difference_in_changes_between_members_as_percent_of_their_mean_size": 7.8}}}]}